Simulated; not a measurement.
{"film": "Pt", "face": "Pt(111)", "precursor": "Pt(CH3)2(CO)2", "co_reactants": ["H2O2"], "about": "A calculated cycle of thermal atomic layer deposition (ALD), in growth on one face of the film itself, so it says nothing of nucleation on another material. Its values are calculated, and use a measurement only where they say so. The precursor and the process may never have been tried, and volatility wasn't calculated. * marks an adsorbed species, (g) a gas and (s) a solid. Formulas show which atoms are joined, and no multiple bonds.", "caveat": "In rev-vdW-DF2's tests of this slab with Cl, CO and an adatom, a finer k-mesh than the energies' moved an energy of adsorption by up to 0.02 eV (1.5%), a wider cell (where the site was the same) by 0.03 eV (1.7%), and more held layers by 0.04 eV (2.7%), where the percentages are of those energies' mean size.", "series": ["Thermal ALD on Pt(111) with H2O2, in which the metal's precursor changes", "Thermal ALD on Pt(111) from Pt(CH3)2(CO)2, in which the co-reactant changes", "Thermal ALD from Pt(CH3)2(CO)2 and H2O2, in which the film or its face changes"], "conditions": "Pt(CH3)2(CO)2 at 10 Pa for 2 s, then H2O2 at 100 Pa for 10 s, each followed by 5 s in vacuum.", "method": {"slab": "The slab was cut from the crystal at rev-vdW-DF2's lattice (a = 3.954 Å), and is 6.8 Å thick, with its lowest 50% of atoms held.", "dft": "Plane-wave PAW DFT in our DFT code. Each adsorbed fragment and each step was calculated alone on a slab about 11 to 14 Å wide. Learned potentials proposed poses and paths, and rev-vdW-DF2 gave the structures and the adsorbates' harmonic vibrations. r²SCAN+rVV10, optB88-vdW and RPBE are single points on those. optB88-vdW is close kin to rev-vdW-DF2, so their agreement shows little. RPBE has no dispersion, and can leave a molecule unbound on those structures, which acts as a false barrier to its landing, so its kinetics means little for bulky precursors.", "network": "The steps were listed by rule: the loss of each ligand, the scissions of small fragments, chosen transfers of H and of ligands, and the ways to volatile products. A step outside that list may be faster. A metal complex or silane that any of our cycles doses is taken only in the pose in which it lands, even where a step makes it on the face. Some have a form that is lower by 0.2 to about 2 eV, so such a step can be far too slow. No step here joins C* to C2*, which can matter. ", "rates": "Harmonic transition-state theory, on the adsorbates' own modes less a saddle's lowest, with those under 50 cm⁻¹ raised to that, and ideal gases with their full entropy. There's no tunnelling, and equivalent paths count once. Diffusion and a molecule's landing in its adsorbed state are assumed to have no barrier. An atom joins or leaves a solid, with no barrier, as a bare adatom. On a flat face a lone one usually lies well above the solid, so the last ligand may leave more easily at a real step or island. A metal atom can also do so with one of the face's O, as at a kink, and in a further run with one halogen. Either can give etching, which may or may not be real. Where DFT's layers of a compound film's own elements, or of Al or Zn, gather into islands, atoms also pass straight between those and the solids, which can speed etching as well as growth, though a step's values are a lone adatom's. Other atoms first have to leave theirs.", "simulation": "Our own mean-field rate equations, with 15 sites a nm² and nothing fitted to measurements, ran from the clean face for up to 100 cycles. Residues can go on building up for thousands, so even a growth that isn't marked as still changing may later fall, or stop. By-products never return, one with a metal, Si or B but no C or H leaves no faster than its vapour pressure in that functional allows (where it isn't also a reactant, and the calculated solids and 100 Pa of O2 can make it up; RPBE's is often many powers of ten above the others', and can give false etching), and the face keeps its structure. In a cycle, residues stay on top and block the face, and a solid that their chemical potentials favour is only noted. The precursor was also run by itself, on the steps that all its cycles on this face share, and once more with its metal's carbides, nitrides, oxides and phosphides free to grow and one atomic layer of the film within reach. Any carbon of its own can also become graphite, with no barrier, in a third such run, and in no other. In those three its own O, and its N except on a nitride, are crowded as its other fragments are. No other solid has a surface of its own, so the model can miss the growth of an oxide that ends a real window. The cycles ended sooner only where they repeated exactly, or were very slow to integrate. Any others are marked as still changing if their deposit varied by over 5% plus 0.005 atoms a nm² in the last 30, unless they swing. A swing's mean can depend on the time steps. Bare foreign adatoms that are under 1e-20 a site name no solid, unless the face also holds islands of them, or bare carbon chains.", "crowding": "A fragment's binding weakens as in DFT's layers of it, or of one with the same two or more atoms other than H, and steeply beyond the densest, which a small cell can make too sharp for a large ligand. Any other, and NH3, is raised by the layer's spreading pressure times its van der Waals footprint, and if it's volatile by at most its binding. Any attraction in DFT's layers is left out, unless single atoms gather into islands. A gas with a calculated vapour pressure counts as volatile above 1e-4 Pa, a sharp switch that can itself start or stop the growth. Only this cycle's own layers lend their curves, so another cycle on this face may crowd the same fragment differently. A molecule that may lie on top of the layer takes almost no room, so one that evaporates slowly can pile up past a layer. A metal complex's saddle is raised as its reactants are, and any other by the mean of its two sides. There are no hydrogen bonds between unlike species, so NH3 and H2O are hindered too much. In 5678 of our rev-vdW-DF2 calculations of a fragment or a saddle in a layer of another, made after this rule was chosen, the mean rise was 0.52 eV, and 0.80 eV by this rule, whose mean error was 0.50 eV (77% of the rises' mean size). 40% of those layers were of O, CO, Cl or F, and 75% on pure metals. A full layer can jam, since a step's products need their whole size in it, which can give a false lack of growth. Growth can be very sensitive to those sizes: making one residue 7% smaller cut one cycle's a hundredfold, and giving fragments that differ only in H their own sizes, in place of one, moved some onsets by over 200 K, in several functionals alike. The model also assumes that H crowds only H, that bare metal atoms crowd only each other, that a co-reactant's own O, N, halogen, Si, B, Al or Zn species crowd only each other (but for O beside a halide or oxide precursor), and that all the rest crowd each other. In DFT's layers those groups do crowd each other. The assumption stands in for a real layer's defects and for reactions on top of it, so the groups' amounts can add up to more than a real face holds. One further run has a single group."}, "checks_against_measurements": ["This model missed our pass mark against published processes (70% of each outcome right, and temperatures within 50 K, better than guessing their median and 75% in order). So did an earlier version, whose cases guided its changes. It ran at its own doses, on flat faces, and is fitted to no case, but wasn't built blind to any. Growth counted, self-limited or not, at any temperature that the paper tried, unless one foreign solid stayed favoured. The figures are rev-vdW-DF2's. Its new cases are too few for a pass. Of 6 processes that grew the metal, it grew it in 3, but all of those are just old cases with one more dose. In 6 that grew an oxide or a nitride, it grew no metal, but nothing else either. For 7 precursors, its temperatures of decomposition were a mean 219 K from the published ones (42% of the absolute temperature; +162 K with its sign), or 120 K (23%; +40 K) if their carbon can become graphite, against 85 K for guessing their median. Many of the published ones are only upper bounds, and one is disputed. On the old cases, which are no test of the changes, it grew the metal in 19 of the 24 that did (RPBE in 4, and rev-vdW-DF2 in 2 if every adsorbate crowds every other), and wrongly in 3 of the 11 that didn't. It was off by 78 K (16%; +58 K) in 18 lowest reported temperatures of growth, against 47 K for guessing, and by 267 K (50%; +255 K) in 8 of decomposition, or 126 K (24%; +37 K) with graphite, against 86 K. Temperatures outside 50 to 650 °C count as those ends, and without graphite 9 of the 15 precursors didn't decompose below 650 °C. Most of the processes that grew the metal burn the ligands of Ru, Rh or Ir, and none confirms the model's growth from a chloride, or of a silicide or an aluminide.", "The model also missed our pass mark on published processes for Co, Cu, Ni, Pt, W and four nitrides, with no silicide or aluminide among them. They were listed beforehand, but the model was then changed after runs on closely related cycles, and a few weren't calculated. In rev-vdW-DF2 it grew the metal in 13 of 15 that did (7 if every adsorbate crowds every other, and 4 in RPBE), though two of those were only a Cu precursor's own decomposition. The count stayed at 13 until more of nitrogen's steps were added, which made it 14, but that came after these results had been seen, so the gain is no test. It grew the metal in just 2 of 12 more that had been set aside as poorer tests. It grew a conducting nitride in 2 of 10 that did, and only from 450 °C. Of 28 that gave an oxide, another nitride or nothing, it wrongly grew the conductor in 11 (4 with that crowding), and nothing in 14. With O₂ or O₃ as the only co-reactant, all 12 processes of Co, Cu, Ni and W really gave oxides, but it gave the metal in 7. It was off by a mean 122 K (23% of the absolute temperature; +89 K with its sign) in 11 lowest reported temperatures of growth, most of all on the nitrides, against 79 K for guessing their median. In 11 temperatures of decomposition, many only bounds and none on Cu or Ni, it was off by 264 K (51%; +264 K), or 135 K (26%; +84 K) with graphite, against 66 K. Those figures count as 650 °C the 2 that didn't grow below that, and the 7 that didn't decompose (1 with graphite).", "Against the tabulated enthalpies of 26 whole reactions of 12 precursors (halides, carbonyls and RuO₄), for each molecule of precursor, the mean absolute error was 1.57 eV (47% of the mean size) in rev-vdW-DF2, 1.59 (47%) in r²SCAN+rVV10, 1.94 (57%) in optB88-vdW and 1.76 (52%) in RPBE. Every one was too far uphill in every method, so the methods' spread doesn't show this error. VASP repeated three of them in all but RPBE, and was a further 0.05 to 0.36 eV uphill (2% to 13% of the error). In rev-vdW-DF2, 93 differences between them of over 0.3 eV (5.1 on average) were 15% off, and 95% had the right sign. So rev-vdW-DF2 missed our pass mark (0.5 eV and 15%). For 3 that burn two precursors' ligands, the mean absolute error was 5.53 eV (8.9% of the mean size) in rev-vdW-DF2, 4.46 (7.1%) in r²SCAN+rVV10, 5.67 (9.1%) in optB88-vdW and 4.88 (7.8%) in RPBE. So rev-vdW-DF2 missed our pass mark (the same).", "Against 15 barriers of small molecules on Ru, Rh, Ir and NiAl, derived from measurements (three are those of functionals that match molecular beams, one of them RPBE), the mean absolute error was 0.41 eV (46% of the mean size) in rev-vdW-DF2, 0.50 (55%) in r²SCAN+rVV10, 0.35 (39%) in optB88-vdW and 0.16 (18%) in RPBE. On average rev-vdW-DF2 put the 7 from the gas 0.56 eV (77%) too low, the 5 splittings on the surface 0.29 eV (31%) too low and the 3 recombinations 0.28 eV (22%) too high. In rev-vdW-DF2, 29 differences between them of over 0.2 eV (0.87 on average) were 58% off, and 86% had the right sign. So rev-vdW-DF2 missed our pass mark (0.2 eV and 25%, with differences under 50% off and 85% right in sign). RPBE met it. Trends between faces are barely tested. No measured case had a halogen, a precursor or a large ligand, or was on Mo or a silicide.", "Against 9 binding energies of H, O and small molecules on Ru, Rh and Ir, derived from measurements, the mean absolute error was 0.33 eV (29% of the mean size) in rev-vdW-DF2, 0.49 (43%) in r²SCAN+rVV10, 0.33 (29%) in optB88-vdW and 0.29 (25%) in RPBE. In rev-vdW-DF2, all of them were too strong. RPBE's error is mostly that of NH₃ and two alkanes, which it binds too weakly or not at all. In rev-vdW-DF2, 7 differences between them of over 0.2 eV (0.61 on average) were 25% off, and 100% had the right sign. So rev-vdW-DF2 missed our pass mark (0.2 eV and 25%, with differences under 50% off and 85% right in sign). Trends between faces are barely tested. No measured case had a halogen, a precursor or a large ligand, or was on Mo or a compound."], "this_network": {"fragments": 52, "steps": {"with a saddle": 99, "with no saddle on their lowest proposed path": 5, "with an estimated top": 2, "left out for want of a value": 1}, "layers": 10, "left_out": ["CH3OH* → CH3* + OH*"]}, "how_steps_are_given": "Each functional's list is the reaction energy and the barrier (electronic, in eV), and log10 of the rate constant per second at 200, 300 and 400 °C. All are for the bare face, and count from reactants that lie apart, so crowding changes them. A rate is the constant times each reactant's coverage, and a landing's is for one site at its dose's pressure. The bonds and the prefactor are rev-vdW-DF2's, and the prefactor goes with the electronic barrier at 300 °C. The lists of fastest steps rank only scissions, chosen transfers and desorption, and not additions or most other reverse steps, which may be faster.", "cycle": {"simulation": "rev-vdW-DF2's at 150 °C", "outcome": "self-limited growth", "its last cycle's balance for each Pt atom, to two figures, without traces but with side reactions, which an endless supply of gas can make huge": "Pt(CH3)2(CO)2(g) + 2.1 H2O2(g) → Pt(s) + 1.1 CO2(g) + 0.2 C2H2(g) + 1.5 CO(g) + 0.53 H2(g) + 0.96 CH4(g) + 2.4 H2O(g)", "doubt": "For its gases to leave at 150 °C, the model's crowding has to weaken their binding: C2H2's by at least 1.1 eV. On a real face they may stay, or react in another way.", "route": "One closed route along that cycle's net flows, for one unit of Pt. Others run beside it, so its net reaction needn't be the balance.", "net": {"reaction": "Pt(CH3)2(CO)2(g) + 5/3 H2O2(g) → Pt(s) + 2/3 CO2(g) + 2 CO(g) + 4/3 CH4(g) + 2 H2O(g)", "electronic energy, and free energy at 200, 300 and 400 °C with each gas at 1 bar, in eV": {"rev-vdW-DF2": [-5.19, -7.32, -7.72, -8.12], "r²SCAN+rVV10": [-5.36, -7.48, -7.89, -8.29], "optB88-vdW": [-5.22, -7.34, -7.75, -8.14], "RPBE": [-5.17, -7.29, -7.7, -8.1]}, "agreement": "The functionals agree on the sign at 300 °C, where they differ by up to 0.19 eV, or 2% of its mean size.", "by_other_methods": {"about": "Enthalpy at 298 K, partly from measurement. The gases and the solid's free atoms are in each method, in Gaussians, with rev-vdW-DF2's vibrations. The atoms condense by their elements' measured enthalpies of sublimation (CRC Handbook, 2000), and a compound forms from its elements in rev-vdW-DF2. It has no spin–orbit coupling, whose lowering of a heavy atom would put deposition further downhill. No rate or simulation uses it. Against the tabulated enthalpies of 12 reductions of gaseous halides and oxides by H₂, the mean absolute error was 0.46 eV (20% of the mean size) in ωB97M-V, 0.55 (23%) in ωB97M(2) and 0.35 (15%) in CCSD(T). So ωB97M-V missed our pass mark (0.5 eV and 15%). On the 26 reactions by which the slabs' methods were checked, the mean absolute error was 0.72 eV (21% of the mean size) in ωB97M-V, 0.85 (25%) in ωB97M(2) and 0.32 (9.4%) in CCSD(T). On the 3 that burn ligands, the mean absolute error was 1.68 eV (2.7% of the mean size) in ωB97M-V, 1.68 (2.7%) in ωB97M(2) and 0.32 (2.1%) in CCSD(T) (on the 1 that gave a value). No scored case had Rh or Ir.", "enthalpy_at_25_°C_eV": {"CCSD(T)": -6.31, "ωB97M-V": -6.58, "ωB97M(2)": -6.18}}}, "doses": [{"dose": "Pt(CH3)2(CO)2", "sum": "Pt(CH3)2(CO)2(g) → Pt(s) + 2 CO(g) + 4/3 CH4(g) + 1/3 CH2C*", "steps": [{"step": "Pt(CH3)2(CO)2(g) → Pt(CH3)2(CO)2*", "rev-vdW-DF2": [-2.74, 0.0, 3.7, 3.6, 3.6], "r²SCAN+rVV10": [-3.23, 0.0, 3.7, 3.6, 3.6], "optB88-vdW": [-2.74, 0.0, 3.7, 3.6, 3.6], "RPBE": [-1.11, 0.0, 3.7, 3.6, 3.6]}, {"step": "Pt(CH3)2(CO)2* → Pt(CH3)2(CO)* + CO*", "rev-vdW-DF2": [-0.3, 0.1, 12.1, 12.3, 12.5], "r²SCAN+rVV10": [-0.38, 0.07, 12.5, 12.7, 12.7], "optB88-vdW": [-0.23, 0.11, 12.0, 12.2, 12.4], "RPBE": [-0.32, 0.09, 12.3, 12.5, 12.6], "bonds_at_the_saddle": "Pt–C 2.56 Å", "log10_prefactor": 13.2}, {"step": "Pt(CH3)2(CO)* → Pt(CH3)2* + CO*", "rev-vdW-DF2": [-0.24, 0.25, 9.9, 10.4, 10.7], "r²SCAN+rVV10": [-0.27, 0.19, 10.6, 11.0, 11.2], "optB88-vdW": [-0.21, 0.23, 10.1, 10.5, 10.9], "RPBE": [-0.26, 0.27, 9.7, 10.2, 10.6], "bonds_at_the_saddle": "Pt–C 2.80 Å", "log10_prefactor": 12.6}, {"step": "Pt(CH3)2* → Pt(CH3)* + CH3*", "note": "Its lowest proposed path had no saddle. Any further barrier is the height of a pose on that path over the lowest one.", "rev-vdW-DF2": [-0.04, 0.41, 8.5, 9.1, 9.6], "r²SCAN+rVV10": [-0.14, 0.34, 9.2, 9.8, 10.2], "optB88-vdW": [-0.01, 0.45, 8.0, 8.8, 9.3], "RPBE": [0.06, 0.61, 6.4, 7.4, 8.2], "log10_prefactor": 12.8}, {"step": "CO* → CO(g)", "times": "2", "rev-vdW-DF2": [1.92, 1.92, -3.7, -0.2, 2.2], "r²SCAN+rVV10": [2.15, 2.15, -6.1, -2.2, 0.5], "optB88-vdW": [1.82, 1.82, -2.6, 0.7, 2.9], "RPBE": [1.41, 1.41, 1.8, 4.3, 6.0], "log10_prefactor": 16.7}, {"step": "CH3* → CH2* + H*", "times": "2/3", "rev-vdW-DF2": [0.09, 0.7, 5.6, 6.7, 7.5], "r²SCAN+rVV10": [-0.02, 0.63, 6.4, 7.3, 8.0], "optB88-vdW": [0.22, 0.83, 4.2, 5.6, 6.5], "RPBE": [0.28, 0.88, 3.7, 5.2, 6.2], "bonds_at_the_saddle": "C–H 1.54 Å", "log10_prefactor": 12.9}, {"step": "CH2* → CH* + H*", "times": "2/3", "rev-vdW-DF2": [-0.62, 0.18, 12.1, 12.3, 12.4], "r²SCAN+rVV10": [-0.77, 0.08, 13.0, 13.1, 13.1], "optB88-vdW": [-0.5, 0.28, 11.0, 11.3, 11.6], "RPBE": [-0.52, 0.27, 11.2, 11.5, 11.7], "bonds_at_the_saddle": "C–H 1.35 Å", "log10_prefactor": 13.9}, {"step": "2 CH* → C2H2*", "times": "1/3", "note": "Its lowest proposed path had no saddle. Any further barrier is the height of a pose on that path over the lowest one.", "rev-vdW-DF2": [0.65, 1.58, -3.9, -0.9, 1.2], "r²SCAN+rVV10": [0.79, 1.68, -5.0, -1.8, 0.4], "optB88-vdW": [0.61, 1.58, -3.9, -0.9, 1.2], "RPBE": [0.66, 1.61, -4.2, -1.2, 0.9], "log10_prefactor": 13.0}, {"step": "Pt(CH3)* + H* → Pt* + CH4*", "note": "Its top is the highest of several saddles.", "rev-vdW-DF2": [0.35, 0.47, 7.8, 8.8, 9.5], "r²SCAN+rVV10": [0.49, 0.62, 6.2, 7.5, 8.4], "optB88-vdW": [0.21, 0.42, 8.3, 9.2, 9.9], "RPBE": [0.16, 0.35, 9.1, 9.8, 10.4], "bonds_at_the_saddle": "Pt–C 2.13 Å, C–H 1.56 Å", "log10_prefactor": 12.9}, {"step": "Pt* → Pt(s)", "reaction_energy_eV": {"rev-vdW-DF2": -1.16, "r²SCAN+rVV10": -1.13, "optB88-vdW": -1.11, "RPBE": -1.03}}, {"step": "C2H2* + H* → CH2CH*", "times": "1/3", "rev-vdW-DF2": [0.02, 0.79, 4.2, 5.7, 6.8], "r²SCAN+rVV10": [0.15, 0.85, 3.6, 5.2, 6.4], "optB88-vdW": [-0.09, 0.79, 4.2, 5.7, 6.8], "RPBE": [-0.11, 0.78, 4.3, 5.8, 6.9], "bonds_at_the_saddle": "C–H 1.45 Å", "log10_prefactor": 12.7}, {"step": "CH2CH* → CH2C* + H*", "times": "1/3", "rev-vdW-DF2": [-0.24, 0.48, 9.0, 9.7, 10.3], "r²SCAN+rVV10": [-0.42, 0.36, 10.3, 10.8, 11.2], "optB88-vdW": [-0.13, 0.6, 7.8, 8.7, 9.4], "RPBE": [-0.14, 0.59, 7.9, 8.8, 9.5], "bonds_at_the_saddle": "C–H 1.41 Å", "log10_prefactor": 14.0}, {"step": "CH3* + H* → CH4*", "times": "1/3", "rev-vdW-DF2": [0.12, 0.78, 4.8, 6.3, 7.3], "r²SCAN+rVV10": [0.29, 0.86, 3.9, 5.6, 6.8], "optB88-vdW": [0.03, 0.81, 4.5, 6.1, 7.2], "RPBE": [-0.21, 0.77, 4.9, 6.4, 7.5], "bonds_at_the_saddle": "C–H 1.48 Å", "log10_prefactor": 13.2}, {"step": "CH4* → CH4(g)", "times": "4/3", "rev-vdW-DF2": [0.15, 0.15, 11.4, 11.5, 11.6], "r²SCAN+rVV10": [0.21, 0.21, 10.8, 11.0, 11.1], "optB88-vdW": [0.19, 0.19, 11.0, 11.1, 11.2], "RPBE": [-0.11, 0.0, 13.0, 13.1, 13.1], "log10_prefactor": 12.9}]}, {"dose": "H2O2", "sum": "5/3 H2O2(g) + 1/3 CH2C* → 2/3 CO2(g) + 2 H2O(g)", "steps": [{"step": "H2O2(g) → H2O2*", "times": "5/3", "rev-vdW-DF2": [-0.5, 0.0, 5.1, 5.1, 5.1], "r²SCAN+rVV10": [-0.66, 0.0, 5.1, 5.1, 5.1], "optB88-vdW": [-0.52, 0.0, 5.1, 5.1, 5.1], "RPBE": [0.05, 0.05, 1.7, 2.0, 2.2]}, {"step": "H2O2* → 2 OH*", "times": "5/3", "rev-vdW-DF2": [-1.65, 0.14, 11.1, 11.4, 11.6], "r²SCAN+rVV10": [-1.94, 0.14, 11.1, 11.3, 11.5], "optB88-vdW": [-1.61, 0.14, 11.1, 11.3, 11.5], "RPBE": [-1.28, 0.31, 9.3, 9.9, 10.3], "bonds_at_the_saddle": "O–O 1.57 Å", "log10_prefactor": 12.6}, {"step": "2 OH* → H2O* + O*", "times": "2", "rev-vdW-DF2": [-0.62, 0.0, 13.0, 13.1, 13.1], "r²SCAN+rVV10": [-0.6, 0.0, 13.0, 13.1, 13.1], "optB88-vdW": [-0.62, 0.0, 13.0, 13.1, 13.1], "RPBE": [-0.71, 0.0, 13.0, 13.1, 13.1], "bonds_at_the_saddle": "O–H 1.18 Å, H–O 1.24 Å", "log10_prefactor": 13.1}, {"step": "CH2C* + O* → CH2CO*", "times": "1/3", "rev-vdW-DF2": [-0.66, 1.53, -3.0, -0.2, 1.8], "r²SCAN+rVV10": [-0.37, 1.76, -5.5, -2.2, 0.1], "optB88-vdW": [-0.77, 1.52, -3.0, -0.1, 1.8], "RPBE": [-1.06, 1.47, -2.4, 0.3, 2.2], "bonds_at_the_saddle": "C–O 1.92 Å", "log10_prefactor": 13.2}, {"step": "CH2CO* → CO* + CH2*", "times": "1/3", "rev-vdW-DF2": [-0.44, 0.98, 3.7, 5.5, 6.7], "r²SCAN+rVV10": [-0.57, 0.96, 3.9, 5.6, 6.9], "optB88-vdW": [-0.38, 0.99, 3.7, 5.4, 6.7], "RPBE": [-0.35, 0.99, 3.6, 5.4, 6.6], "bonds_at_the_saddle": "C–C 2.15 Å", "log10_prefactor": 14.1}, {"step": "CH2* → CH* + H*", "times": "1/3", "values": "as above"}, {"step": "H2O* → H2O(g)", "times": "2", "rev-vdW-DF2": [0.4, 0.4, 11.0, 11.5, 11.9], "r²SCAN+rVV10": [0.54, 0.54, 9.5, 10.3, 10.8], "optB88-vdW": [0.41, 0.41, 10.9, 11.5, 11.8], "RPBE": [-0.01, 0.0, 13.0, 13.1, 13.1], "log10_prefactor": 15.1}, {"step": "CH* + O* → HCO*", "times": "1/3", "rev-vdW-DF2": [-0.27, 1.68, -4.6, -1.5, 0.7], "r²SCAN+rVV10": [0.0, 1.9, -6.9, -3.4, -0.9], "optB88-vdW": [-0.39, 1.69, -4.7, -1.5, 0.7], "RPBE": [-0.67, 1.65, -4.2, -1.2, 1.0], "bonds_at_the_saddle": "C–O 1.88 Å", "log10_prefactor": 13.3}, {"step": "HCO* → CO* + H*", "times": "1/3", "rev-vdW-DF2": [-1.01, 0.27, 10.5, 10.8, 11.0], "r²SCAN+rVV10": [-1.18, 0.26, 10.6, 10.9, 11.1], "optB88-vdW": [-0.87, 0.32, 9.9, 10.3, 10.6], "RPBE": [-0.85, 0.33, 9.9, 10.3, 10.6], "bonds_at_the_saddle": "C–H 1.26 Å", "log10_prefactor": 13.2}, {"step": "CO* + O* → CO2*", "times": "2/3", "rev-vdW-DF2": [-0.09, 1.02, 2.1, 4.0, 5.4], "r²SCAN+rVV10": [0.17, 1.14, 0.8, 3.0, 4.5], "optB88-vdW": [-0.21, 0.98, 2.5, 4.4, 5.7], "RPBE": [-0.72, 0.95, 2.9, 4.7, 6.0], "bonds_at_the_saddle": "O–C 1.96 Å", "log10_prefactor": 13.0}, {"step": "CO2* → CO2(g)", "times": "2/3", "rev-vdW-DF2": [0.17, 0.17, 12.3, 12.5, 12.6], "r²SCAN+rVV10": [0.26, 0.26, 11.4, 11.7, 11.9], "optB88-vdW": [0.23, 0.23, 11.7, 12.0, 12.2], "RPBE": [-0.1, 0.0, 13.0, 13.1, 13.1], "log10_prefactor": 14.0}, {"step": "H* + O* → OH*", "times": "2/3", "rev-vdW-DF2": [0.03, 1.01, 2.4, 4.3, 5.7], "r²SCAN+rVV10": [0.15, 1.2, 0.3, 2.6, 4.2], "optB88-vdW": [-0.04, 0.97, 2.8, 4.7, 6.0], "RPBE": [-0.11, 0.94, 3.2, 5.0, 6.2], "bonds_at_the_saddle": "O–H 1.64 Å", "log10_prefactor": 13.2}]}]}, "competing_reactions": {"fastest_steps_of_each_reactant_and_ligand": {"Pt(CH3)2(CO)2*": [{"step": "Pt(CH3)2(CO)2* → Pt(CH3)2(CO)* + CO*", "values": "as above"}, {"step": "Pt(CH3)2(CO)2* → Pt(CH3)(CO)2* + CH3*", "rev-vdW-DF2": [-0.27, 0.73, 5.4, 6.6, 7.5], "r²SCAN+rVV10": [-0.44, 0.62, 6.5, 7.6, 8.3], "optB88-vdW": [-0.19, 0.81, 4.5, 5.9, 6.9], "RPBE": [-0.17, 0.99, 2.6, 4.4, 5.6], "bonds_at_the_saddle": "Pt–C 2.30 Å", "log10_prefactor": 13.1}, {"step": "Pt(CH3)2(CO)2* + H* → Pt(CH3)(CO)2* + CH4*", "rev-vdW-DF2": [-0.14, 0.83, 4.7, 6.3, 7.4], "r²SCAN+rVV10": [-0.14, 0.89, 4.0, 5.7, 6.9], "optB88-vdW": [-0.16, 0.85, 4.4, 6.0, 7.2], "RPBE": [-0.38, 0.86, 4.4, 6.0, 7.1], "bonds_at_the_saddle": "Pt–C 2.30 Å, C–H 1.54 Å", "log10_prefactor": 13.6}, {"step": "Pt(CH3)2(CO)2* → Pt(CH3)2(CO)2(g)", "rev-vdW-DF2": [2.74, 2.74, -10.2, -5.3, -1.9], "r²SCAN+rVV10": [3.23, 3.23, -15.4, -9.6, -5.5], "optB88-vdW": [2.74, 2.74, -10.3, -5.3, -1.9], "RPBE": [1.11, 1.11, 7.2, 9.0, 10.3], "log10_prefactor": 18.8}], "H2O2*": [{"step": "H2O2* → 2 OH*", "values": "as above"}, {"step": "H2O2* → H2O2(g)", "rev-vdW-DF2": [0.5, 0.5, 10.6, 11.4, 11.9], "r²SCAN+rVV10": [0.66, 0.66, 8.9, 10.0, 10.7], "optB88-vdW": [0.52, 0.52, 10.4, 11.2, 11.7], "RPBE": [-0.05, 0.0, 13.0, 13.1, 13.1], "log10_prefactor": 15.8}, {"step": "H2O2* → OOH* + H*", "rev-vdW-DF2": [0.15, 0.54, 7.6, 8.3, 8.9], "r²SCAN+rVV10": [0.01, 0.53, 7.7, 8.4, 8.9], "optB88-vdW": [0.22, 0.58, 7.2, 8.0, 8.6], "RPBE": [0.4, 0.76, 5.2, 6.4, 7.2], "bonds_at_the_saddle": "O–H 1.46 Å", "log10_prefactor": 13.1}], "CH3*": [{"step": "CH3* → CH2* + H*", "values": "as above"}, {"step": "CH3* + O* → CH2* + OH*", "rev-vdW-DF2": [0.12, 1.46, -2.0, 0.5, 2.2], "r²SCAN+rVV10": [0.13, 1.6, -3.4, -0.7, 1.2], "optB88-vdW": [0.19, 1.54, -2.8, -0.2, 1.6], "RPBE": [0.17, 1.55, -2.8, -0.2, 1.6], "bonds_at_the_saddle": "C–H 1.36 Å, H–O 1.22 Å", "log10_prefactor": 13.3}, {"step": "CH3* → CH3(g)", "rev-vdW-DF2": [2.28, 2.28, -7.2, -3.2, -0.5], "r²SCAN+rVV10": [2.24, 2.24, -6.8, -2.9, -0.2], "optB88-vdW": [2.25, 2.25, -6.9, -3.0, -0.3], "RPBE": [1.75, 1.75, -1.6, 1.4, 3.5], "log10_prefactor": 16.8}], "CO*": [{"step": "CO* → CO(g)", "values": "as above"}, {"step": "CO* → C* + O*", "rev-vdW-DF2": [1.74, 3.55, -25.0, -18.5, -13.9], "r²SCAN+rVV10": [1.47, 3.54, -24.9, -18.4, -13.8], "optB88-vdW": [1.81, 3.63, -25.8, -19.2, -14.5], "RPBE": [2.13, 3.86, -28.3, -21.2, -16.2], "bonds_at_the_saddle": "C–O 1.90 Å", "log10_prefactor": 12.7}]}, "the_precursor_alone": {"about": "One dose and purge of the precursor on the clean face at 400 °C, in rev-vdW-DF2's simulation.", "gases_given_off_less_taken_up_per_nm2": {"CO(g)": 50000, "H2(g)": 35000, "C2H2(g)": 20000, "CH4(g)": 10000, "CH3(g)": 37, "C2H4(g)": 13}, "left_on_each_nm2": {"C*": 3.7, "C2*": 0.81, "CHC*": 0.075}, "one_of_its_routes": "Pt(CH3)2(CO)2(g) → Pt(s) + 1/2 C2H2(g) + 2 CO(g) + 1/2 H2(g) + CH4(g)", "steps": [{"step": "Pt(CH3)2(CO)2(g) → Pt(CH3)2(CO)2*", "values": "as above"}, {"step": "Pt(CH3)2(CO)2* → Pt(CH3)2(CO)* + CO*", "values": "as above"}, {"step": "Pt(CH3)2(CO)* → Pt(CH3)2* + CO*", "values": "as above"}, {"step": "Pt(CH3)2* → Pt(CH3)* + CH3*", "values": "as above"}, {"step": "CO* → CO(g)", "times": "2", "values": "as above"}, {"step": "CH3* → CH2* + H*", "values": "as above"}, {"step": "CH2* → CH* + H*", "values": "as above"}, {"step": "Pt(CH3)* + H* → Pt* + CH4*", "values": "as above"}, {"step": "CH4* → CH4(g)", "values": "as above"}, {"step": "2 CH* → C2H2*", "times": "1/2", "values": "as above"}, {"step": "C2H2* → C2H2(g)", "times": "1/2", "rev-vdW-DF2": [2.7, 2.7, -10.9, -6.0, -2.6], "r²SCAN+rVV10": [3.07, 3.07, -14.9, -9.3, -5.4], "optB88-vdW": [2.54, 2.54, -9.2, -4.6, -1.4], "RPBE": [1.91, 1.91, -2.5, 0.9, 3.3], "log10_prefactor": 17.7}, {"step": "2 H* → H2*, with no saddle by assumption", "times": "1/2", "note": "Many starts of H2* fell apart as they relaxed on the learned potential PET-MAD, so the simulation lets it split and rejoin with no saddle, beside any path that has one. DFT didn't test that.", "reaction_energy_eV": {"rev-vdW-DF2": 0.86, "r²SCAN+rVV10": 1.13, "optB88-vdW": 0.69, "RPBE": 0.65}}, {"step": "H2* → H2(g)", "times": "1/2", "rev-vdW-DF2": [0.06, 0.06, 11.6, 11.6, 11.5], "r²SCAN+rVV10": [0.08, 0.08, 11.4, 11.4, 11.3], "optB88-vdW": [0.07, 0.07, 11.5, 11.5, 11.4], "RPBE": [-0.04, 0.0, 12.7, 12.4, 12.3], "log10_prefactor": 12.1}, {"step": "Pt* → Pt(s)", "values": "as above"}]}, "by_thermodynamics": {"about": "Each reactant's most favourable overall reaction by itself or with the film, whatever its rate, among the calculated solids and this network's gases, by rev-vdW-DF2's free energy at 300 °C.", "Pt(CH3)2(CO)2": {"reaction": "Pt(CH3)2(CO)2(g) → Pt(s) + 3/2 C(s) + CO2(g) + 3/2 CH4(g)", "electronic energy, and free energy at 200, 300 and 400 °C with each gas at 1 bar, in eV": {"rev-vdW-DF2": [-2.82, -3.36, -3.47, -3.57], "r²SCAN+rVV10": [-2.94, -3.48, -3.59, -3.69], "optB88-vdW": [-2.75, -3.29, -3.4, -3.5], "RPBE": [-2.19, -2.73, -2.84, -2.94]}, "agreement": "The functionals agree on the sign at 300 °C, where they differ by up to 0.75 eV, or 23% of its mean size."}, "H2O2": {"reaction": "3/4 Pt(s) + H2O2(g) → 1/4 Pt3O4(s) + H2O(g)", "electronic energy, and free energy at 200, 300 and 400 °C with each gas at 1 bar, in eV": {"rev-vdW-DF2": [-1.96, -1.85, -1.82, -1.8], "r²SCAN+rVV10": [-2.16, -2.05, -2.03, -2.0], "optB88-vdW": [-2.08, -1.97, -1.94, -1.92], "RPBE": [-1.64, -1.53, -1.51, -1.48]}, "agreement": "The functionals agree on the sign at 300 °C, where they differ by up to 0.52 eV, or 28% of its mean size."}}, "decomposition_in_the_gas": {"method": "Single points in Gaussian bases in our DFT code, on PBE0-D3(BJ) structures, for the single steps that a search with the learned potential OrbMol-v2 found likeliest. Saddles have transition-state theory's rates, and bonds that break without one a ceiling, from rejoining at every collision. The rates are for 10 Pa of the vapour in 100 Pa of N2, and are forward ones alone, so less is lost where the products rejoin. Surfaces, chains and routes of several steps aren't counted, and can be far faster. Against 5 measured rates of silanes' and aluminium alkyls' eliminations at high pressure, the rates were off by a mean factor of 18.1 in ωB97M-V, 19.8 in PBE0-D3(BJ) and 86.0 in r²SCAN-D4. As free-energy barriers, in ωB97M-V, 8 differences between them of over 0.2 eV (0.68 on average) were 29% off, and 100% had the right sign. So ωB97M-V missed our pass mark (tenfold, with differences under 50% off and 85% right in sign). No transition metal's rate was checked, nor the slowing at low pressure. These rates aren't in the simulation.", "Pt(CH3)2(CO)2": {"fastest_at_400_°C": "Pt(CH3)2(CO)2 → Pt(CH3)2(CO) + CO", "log10 of a ceiling on the calculated channels' forward rate per second at 200, 300 and 400 °C": {"ωB97M-V": [2.3, 4.1, 5.1], "PBE0-D3(BJ)": [1.0, 3.3, 4.6], "r²SCAN-D4": [0.5, 3.0, 4.4], "ωB97M(2)": [1.6, 3.6, 4.8], "CCSD(T)": [2.5, 4.2, 5.2]}}, "H2O2": {"fastest_at_400_°C": "H2O2 → 2 OH", "doubts": ["The total lacks H2O2 → H2 + O2, which has no rate but may be faster."], "log10 of a ceiling on the calculated channels' forward rate per second at 200, 300 and 400 °C": {"ωB97M-V": [-11.9, -8.1, -5.5], "PBE0-D3(BJ)": [-11.1, -7.5, -4.9], "r²SCAN-D4": [-10.5, -7.0, -4.5], "ωB97M(2)": [-12.1, -8.3, -5.6], "CCSD(T)": [-11.5, -7.8, -5.2]}}}}, "simulated_growth": {"about": "Simulated every 25 °C. Growth is the metal's atoms a nm² in the last cycle, and counts from 0.15. It's unlimited, as in chemical vapour deposition, if it's over 30 or if a dose of the precursor by itself still deposits over a quarter as much after 200 to 1,900 s of it, on the shared steps, which lack any traps or routes that this cycle's add. That deposit may then still be changing, by tenfold or more. What one reactant deposits otherwise is named at about that share, and etching is a net loss of the metal. Such rates assume an endless supply of gas. Self-limited growth needn't be saturated, since the cycle may clear the residues that stop a reactant by itself. A window is where growth is self-limited, the metal's share of the deposit is within 9 at.% of the film's, the precursor doesn't go on depositing with its residues, and no foreign solid is named. One is named only if it's favoured at the end of every dose (in unlimited growth, of the precursor's), among the elements and the incomplete set of compounds, nearly all binary, that were calculated. The face also has to hold over one atom a nm² of each of its foreign elements, even if only in whole ligands, so a solid may be favoured within a window too. Of several, the one that gains most for each of its atoms is named, though another may be more stable. Wherever growth passed those tests as self-limited, up to five cycles were also run with the precursor's dose 100 times as long, and likewise with that of any co-reactant with Al or Zn. The precursor's part of a deposit is its metal, and that co-reactant's is all the rest. Unless that part was then under 4.5 atoms a nm², or under 7.5 times the usual growth, whole runs followed with the dose 10 and 100 times as long, and one that swings gives its mean. A rise from one length to the next is steep if each usual dose's length adds over 0.15 atoms a nm², and over a quarter of the usual growth. Growth doesn't count as self-limited where that part passes 45 atoms a nm² (80 for the precursor on a metal, with a co-reactant of Si or B, or with one of Al or Zn where the precursor alone deposits under 0.15) with or after a steep rise, even if it then levels off. Where the hundredfold dose gave under 45, but over 13.5 and over 22.5 times the usual growth, a dose 1,000 times as long was run too, which counts only if its own rise is steep. All those runs start from the clean face, which a longer dose can poison sooner, so a rise can be missed. The amounts are given up to 400 °C, and not for the further runs. All four functionals put every checked deposition from a halide, a carbonyl or RuO4 too far uphill, by about half of its enthalpy's mean size, so a lack of growth, or etching, may be false even where they agree.", "doubt": "The precursor's carbon has no sink in the model's main runs, so any that stays shuts the face, and limits the growth by assumption. A lack of deposition by the precursor alone, or a window's upper end, is therefore no sign that it's stable. In the other limit, if its carbon can also become graphite with no barrier, which may be too easy, the precursor alone first goes on depositing at 125 °C in rev-vdW-DF2. Only bare C atoms and chains become graphite, so any other fragments can jam the face, and delay that by over 100 K. PtO2 leaves as fast as its vapour pressure in the model allows at 425 to 525 °C in rev-vdW-DF2; 625 to 650 °C in r²SCAN+rVV10; 450 to 600 °C in optB88-vdW. That rate is an upper bound, and the pressure can be several powers of ten off, so any etching, onset or end of growth there is unsure. Growth counts as self-limited at 175 to 200 °C in RPBE, though it's unlimited at a lower temperature. Only thresholds tell the two apart, so it may still rise in step with the dose. Whether rev-vdW-DF2 has a window rests on which adsorbates are assumed to crowd each other.", "rev-vdW-DF2": {"outcomes": {"50 to 125 °C": "self-limited growth, with solid C favoured", "150 °C": "self-limited growth", "175 to 650 °C": "unlimited growth, with solid C favoured"}, "°C": [100, 150, 200, 250, 300, 350, 400], "Pt in a cycle": [8.6, 17, 51, 400, 2500], "Pt from the precursor alone, with no sink for its carbon": [0.071, 1.4, 34, 380, 2500], "Pt from the precursor alone, if its residues can form solids, and its carbon graphite, with no barrier": [0.071, 1.4, 38, 430, 3200, 17000, 66000], "atoms a nm² in a cycle with longer doses of Pt(CH3)2(CO)2": {"150 °C": {"times as long": [1, 10, 100], "Pt": [17, 34, 200]}}, "still_changing_in_the_last_cycle": "50 °C", "C left in broken ligands by its first dose": [10, 11, 11, 11, 9.7]}, "r²SCAN+rVV10": {"outcomes": {"50 to 75 °C": "no growth of Pt, with solid C favoured", "100 to 125 °C": "self-limited growth, with solid C favoured", "150 °C": "self-limited growth", "175 °C": "unlimited growth, with solid C favoured", "200 °C": "growth; the deposit rises steeply with a longer dose of Pt(CH3)2(CO)2, to several layers", "225 to 650 °C": "unlimited growth, with solid C favoured"}, "°C": [100, 150, 200, 250, 300, 350, 400], "Pt in a cycle": [6.0, 17, 27, 140, 880, 2000], "Pt from the precursor alone, with no sink for its carbon": [0.077, 1.4, 6.0, 92, 670, 1900], "Pt from the precursor alone, if its residues can form solids, and its carbon graphite, with no barrier": [0.078, 1.5, 17, 190, 1600, 10000, 52000], "atoms a nm² in a cycle with longer doses of Pt(CH3)2(CO)2": {"200 °C": {"times as long": [1, 10, 100], "Pt": [27, 160, 1400]}}, "still_changing_in_the_last_cycle": "50 to 75 °C", "earlier_cycles_that_did_grow_where_the_last_doesn't,_if_ten_or_more": {"50 °C": 14, "75 °C": 20}, "C left in broken ligands by its first dose": [7.0, 12, 11, 11, 12, 10, 9.3], "at_75_°C_where_the_cycles_give_no_growth": {"left_on_each_nm2": {"O*": 11, "CHCHO*": 5.8, "CH*": 0.14}, "most_limiting_step": "CH* + OH* → CHOH*, in the dose and purge of H2O2. Its barrier on the bare face is 1.00 eV. Made ten times faster both ways, it raises the growth a few cycles later from 0.012 to 0.068, the most of 3 tried that pile up no residue. Over the last 20 of 200 more cycles the mean growth is 0.3 with that haste, and 0.0047 without."}}, "optB88-vdW": {"outcomes": {"50 to 75 °C": "self-limited growth, with solid C favoured", "100 °C": "growth, with solid C favoured; the deposit rises steeply with a longer dose of Pt(CH3)2(CO)2, to several layers", "125 to 650 °C": "unlimited growth, with solid C favoured"}, "°C": [100, 150, 200, 250, 300, 350, 400], "Pt in a cycle": [11, 69, 170, 1000, 5900, 22000], "Pt from the precursor alone, with no sink for its carbon": [0.12, 3.1, 85, 940, 5900, 22000], "Pt from the precursor alone, if its residues can form solids, and its carbon graphite, with no barrier": [0.12, 3.2, 92, 1000, 6800, 32000, 90000], "atoms a nm² in a cycle with longer doses of Pt(CH3)2(CO)2": {"75 °C": {"times as long": [1, 10, 100], "Pt": [1.3, 2.8, 23]}, "100 °C": {"times as long": [1, 10, 100], "Pt": [11, 41, 94]}}, "still_changing_in_the_last_cycle": "50 °C", "C left in broken ligands by its first dose": [11, 11, 11, 11, 9.9, 6.0]}, "RPBE": {"outcomes": {"50 to 75 °C": "no growth of Pt, with solid C favoured", "100 to 150 °C": "unlimited growth, with solid C favoured", "175 to 200 °C": "self-limited growth, with solid C favoured", "225 to 625 °C": "unlimited growth, with solid C favoured", "650 °C": "etching"}, "°C": [100, 150, 200, 250, 300, 350, 400], "Pt in a cycle": [0.2, 1.4, 15, 85, 110, 380, 1100], "Pt from the precursor alone, with no sink for its carbon": [0.14, 0.5, 1.5, 34, 100, 380, 1100], "Pt from the precursor alone, if its residues can form solids, and its carbon graphite, with no barrier": [0.14, 1.8, 22, 180, 840, 4500, 22000], "atoms a nm² in a cycle with longer doses of Pt(CH3)2(CO)2": {"175 °C": {"times as long": [1, 10, 100], "Pt": [2.7, 7.7, 24]}}, "still_changing_in_the_last_cycle": "150 °C", "C left in broken ligands by its first dose": [4.7, 4.4, 3.9, 6.0, 3.0, 3.1, 3.2], "at_75_°C_where_the_cycles_give_no_growth": {"left_on_each_nm2": {"CH*": 4.7, "O*": 2.1}, "most_limiting_step": "2 CH* → C2H2*, in the dose and purge of Pt(CH3)2(CO)2. Its barrier on the bare face is 1.61 eV. Made ten times faster both ways, it raises the growth a few cycles later from 0.054 to 0.16, the most of 18 tried that pile up no residue. Over the last 20 of 200 more cycles the mean growth is 0.17 with that haste, and 0.054 without."}}, "rev-vdW-DF2, if every adsorbate crowds every other": {"50 to 125 °C": "no growth of Pt, with solid C favoured", "150 °C": "self-limited growth, with solid C favoured", "175 to 650 °C": "unlimited growth, with solid C favoured"}}, "one_simulated_cycle": {"about": "Cycle 34 of rev-vdW-DF2's simulation at 150 °C, on each nm². Only the largest amounts are given.", "doses": [{"dose": "Pt(CH3)2(CO)2", "gases_given_off_less_taken_up": {"CO(g)": 25, "Pt(CH3)2(CO)2(g)": -17, "CH4(g)": 16, "CO2(g)": 9.2, "H2(g)": 9.1, "C2H2(g)": 3.5, "H2O(g)": 0.59}, "left_after_its_purge": {"CH2C*": 5.4, "O*": 1.0}}, {"dose": "H2O2", "gases_given_off_less_taken_up": {"H2O(g)": 40, "H2O2(g)": -36, "CO2(g)": 9.9, "CH2CO(g)": 0.49, "O2(g)": 0.25}, "left_after_its_purge": {"O*": 8.5, "PtO2*": 1.2}}]}, "simulated_window_up_to_400_°C": {"rev-vdW-DF2": "150 °C", "r²SCAN+rVV10": "150 °C", "optB88-vdW": "none", "RPBE": "none", "agreement": "The functionals disagree on whether there is one.", "rev-vdW-DF2, if every adsorbate crowds every other": "none", "rev-vdW-DF2, if the steps whose tops weren't found have no barrier": "150 °C", "what the precursor's own deposition leaves of each window if its carbon can also become graphite with no barrier": {"rev-vdW-DF2": "150 °C", "r²SCAN+rVV10": "150 °C"}, "caveat": "Within rev-vdW-DF2's window, a long dose of the precursor by itself favours solid C. It might go on decomposing on that solid, which the model can't show, so a real window may end far lower.", "solids_within_a_cycle": "At 150 °C rev-vdW-DF2 favours solid C after Pt(CH3)2(CO)2, by 1.47 eV an atom; and PtO2 after H2O2, by 0.44 eV an atom. The model keeps such atoms on top, for another dose to remove, so a real film may be less pure, or that solid.", "self-limited growth, without the window's other conditions": {"rev-vdW-DF2": "50 to 150 °C", "r²SCAN+rVV10": "100 to 150 °C", "optB88-vdW": "50 to 75 °C", "RPBE": "175 to 200 °C"}}}